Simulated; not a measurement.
{"formula": "Tb4GaSbS9", "space_group": "Aea2", "property": "relaxed structure and ground state", "method": {"name": "r²SCAN", "program": "our DFT code", "spin_orbit_shift_from": {"band gap": "r²SCAN+SOC in VASP"}, "in_general": "The crystal is relaxed with density functional theory in our DFT code, a plane-wave PAW code, using r²SCAN, a meta-GGA functional, with spin. DFT starts from a learned potential's guess (PET-MAD or PET-OMat) where that lies near the starting structure, and from the starting structure too where the guess goes far. A few collinear magnetic orders are tried wherever a moment survives, and the relaxation keeps the starting symmetry unless such an order lowers it. All this is at 0 K, for perfectly ordered crystals, without zero-point energy, spin–orbit coupling, a Hubbard U or long-range dispersion forces.", "caveats": ["Holding 4f in the core leaves false steps in formation energy. Beyond La's own error against measurement, our sesquioxides in plain r²SCAN are bound too weakly by 0.4 eV for each Pr, 0.25 for Nd and 0.1 for Sm, and too strongly by up to 0.1 for Tb to Er and 0.2 for Tm.", "The steps are smaller in alloys. The energy above competing phases mostly cancels these steps. A frozen 4f shell overstates the lanthanides' contraction. In our r²SCAN tests against measured cells, insulators' volumes were typically 2% too large with Pr or Nd and 1 to 2% too small with Dy to Tm, against 0.5% too large with Y, La or Lu.", "Our PAW files hold the 4f electrons of Tb in the core, as those of a trivalent ion, so its 4f moments and levels are left out unless a method treats that shell by name."]}, "notes": ["Tb is calculated as trivalent, with its 4f electrons held in the core, so their moment and levels are left out. Its PAW file is pslibrary's, regenerated by Quantum ESPRESSO 7.5's atomic code with an added f projector that was set by agreement with VASP.", "Holding 4f in the core leaves false steps in formation energy. Beyond La's own error against measurement, our sesquioxides in plain r²SCAN are bound too weakly by 0.4 eV for each Pr, 0.25 for Nd and 0.1 for Sm, and too strongly by up to 0.1 for Tb to Er and 0.2 for Tm. Gd's and Lu's, with 4f in the valence, are 0.15 and 0.2 too weak on that scale. The steps are smaller in alloys. The energy above competing phases mostly cancels these steps. A frozen 4f shell overstates the lanthanides' contraction. In our r²SCAN tests against measured cells, insulators' volumes were typically 2% too large with Pr or Nd and 1 to 2% too small with Dy to Tm, against 0.5% too large with Y, La or Lu."], "structure": {"cell": {"a": 13.535, "b": 13.895, "c": 14.151}, "sites": [["Tb", "8b", 0.0997, 0.1719, 0], ["Tb", "8b", 0.104, 0.1096, 0.4526], ["Tb", "8b", 0.1857, 0.1661, 0.7187], ["Tb", "8b", 0.1878, 0.3904, 0.4916], ["Ga", "8b", 0.0906, 0.3949, 0.2272], ["Sb", "8b", 0.114, 0.4207, 0.7635], ["S", "4a", 0, 0, 0.0078], ["S", "4a", 0, 0, 0.6349], ["S", "8b", 0.0125, 0.1927, 0.8199], ["S", "8b", 0.0694, 0.2538, 0.5751], ["S", "8b", 0.0816, 0.0941, 0.2561], ["S", "8b", 0.0997, 0.4093, 0.9361], ["S", "8b", 0.1886, 0.3011, 0.1324], ["S", "8b", 0.1972, 0.4867, 0.3154], ["S", "8b", 0.2444, 0.2324, 0.3868], ["S", "8b", 0.2466, 0.0579, 0.0711]], "relaxed_in": "r²SCAN", "starting_structure": "a measured one from the Crystallography Open Database", "before_relaxation": {"space_group": "Aea2", "cell": {"a": 13.53, "b": 13.85, "c": 14.05}, "sites": [["Tb", "8b", 0.1008, 0.1716, 0], ["Tb", "8b", 0.1036, 0.1113, 0.4472], ["Tb", "8b", 0.1824, 0.1658, 0.7167], ["Tb", "8b", 0.1864, 0.3908, 0.4897], ["Ga", "8b", 0.0919, 0.3949, 0.2266], ["Sb", "8b", 0.1129, 0.4203, 0.7594], ["S", "4a", 0, 0, 0.0079], ["S", "4a", 0, 0, 0.6345], ["S", "8b", 0.0088, 0.1957, 0.8211], ["S", "8b", 0.0681, 0.2531, 0.5738], ["S", "8b", 0.0814, 0.0941, 0.2491], ["S", "8b", 0.0994, 0.4105, 0.9327], ["S", "8b", 0.1901, 0.3014, 0.1312], ["S", "8b", 0.1971, 0.4887, 0.3149], ["S", "8b", 0.2458, 0.2342, 0.3837], ["S", "8b", 0.2489, 0.0573, 0.0688]]}}, "values": {"volume_Å3_per_atom": 22.18, "density_g_per_cm3": 5.57, "band_gap_eV": 2.6, "least_direct_gap_eV": 2.65, "band_gap_with_spin_orbit_eV": 2.54, "magnetic_order_without_4f_moments": "none"}, "measured": ["Measured at an unlisted temperature: a = 13.530 Å, b = 13.850 Å and c = 14.050 Å (Chen et al., Journal of the American Chemical Society, 2011; COD 4105842). The relaxed volume is 1.1% larger. In the measured cell, the relaxed fractional coordinates put every atom within 0.08 Å of its measured place."], "notes_on_the_results": {"notes": ["Relaxed Tb₄GaSbS₉: space group Aea2, 60 atoms in the primitive cell, 22.18 Å³ per atom, 5.57 g/cm³", "Neighbours: Tb1 has 7 S (6 at 2.73 to 2.86 and 1 at 3.42 Å) [2 more S at 3.79 to 3.90 Å]. Tb2 has 7 S (6 at 2.69 to 2.81 and 1 at 3.31 Å) [2 more S at 3.68 to 3.73 Å]. Tb3 has 8 S (6 at 2.72 to 2.85 and 2 at 3.35 to 3.61 Å). Tb4 has 7 S at 2.70 to 2.99 Å [1 more S at 3.82 Å]. Ga has 4 S (1 at 2.27, 2 at 2.29 and 1 at 2.31 Å) [GaS₄ tetrahedron, angles 106 to 113°]. Sb has 4 S at 2.45 to 2.81 Å [SbS₄, all to one side, with angles of 80 to 160°]. S1 has 4 Tb (2 at 2.75 and 2 at 2.97 Å). S2 has 2 Ga at 2.31 Å (111° apart) and 4 Tb (2 at 3.31 and 2 at 3.61 Å). S3 has 1 Ga at 2.27 Å and 2 Tb at 2.77 and 2.82 Å. S4 and S9 have 4 Tb at 2.69 to 2.85 Å. S5 has 2 Sb at 2.45 and 2.66 Å and 2 Tb at 2.81 and 3.35 Å. S6 has 1 Sb at 2.46 Å and 4 Tb (3 at 2.78 to 2.99 and 1 at 3.42 Å). S7 has 1 Ga at 2.29 Å and 3 Tb (1 at 2.81, 1 at 2.86 and 1 at 2.88 Å). S8 has 1 Ga at 2.29 Å, 1 Sb at 2.81 Å and 2 Tb at 2.83 and 2.85 Å. S10 has 4 Tb (1 at 2.70, 1 at 2.72 and 2 at 2.73 Å). The shortest Tb–Sb distance is 3.72 Å, Sb–Sb 3.79 Å, Ga–Ga 3.81 Å, Tb–Ga 3.84 Å and Tb–Tb 3.99 Å.", "Formation energy: −1.812 eV per atom, from hcp Tb (space group P6_3/mmc; taken without spin, though weak 5d moments would lower it by about 20 meV per atom), α-Ga (space group Cmce), rhombohedral Sb (space group R-3m) and orthorhombic S₈ (space group Fddd).", "Magnetism: no moments survive from a start with parallel spins. Tb's 4f moment is left out, since its 4f electrons are held in the core.", "Band gap (r²SCAN): 2.60 eV, indirect, from a point near k = (0.35, 0.03, 0) to the zone-boundary point k = (0, 0, 1). The least direct gap is 2.65 eV, at a point near k = (0.28, 0, 0.01). Here k is in the reciprocal axes of the conventional cell.", "Band gap in VASP's r²SCAN, with spin–orbit coupling: 2.55 eV, against 2.61 eV without it. The same change would take the gap in our DFT code's r²SCAN to 2.54 eV, and its least direct gap to 2.58.", "In VASP's r²SCAN the coupling raises the formation energy by 0.006 eV per atom, which would take the value in our DFT code's r²SCAN to −1.806."]}, "run_times": {"this_calculation": ["The learned potential PET-OMat, first guess at the structure, which DFT may not use (60 atoms): 9 s on 4 vCPUs (AMD EPYC).", "Our DFT code, r²SCAN single point, 2 runs (60 atoms): 27 s (8 k-points, spin-polarised) and 66 s (32 k-points) on 16 vCPUs (AMD EPYC).", "Our DFT code, r²SCAN relaxation (60 atoms, 8 k-points, 7 steps): 32 s on 16 vCPUs (AMD EPYC).", "Our DFT code, r²SCAN single point with band energies, 4 runs (60 atoms, 8 k-points): from 45 s (bands at 15 k-points) to 3.2 min (bands at 34 k-points) on 16 vCPUs (AMD EPYC), summing to 7.6 min."]}}